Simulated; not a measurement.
{"formula": "Hf2NiSb", "space_group": "P2_1/m", "property": "magnetic ground state among collinear orders", "method": {"name": "r²SCAN", "program": "dft", "known_error": "On metals of V to Ni other than oxides and halides in our tests, it told rightly whether a magnet has a net moment or is an antiferromagnet in 82 of 96, made strong magnets' net moments 14% too large on average, and gave moments to 13 of 22 that have no magnetic order. Its competing phases and elements may have used any of our builds. Put on one zero, their energies agreed within 0.13 meV per atom in nine of ten, but about one magnetic run in fifty ended in another state."}, "notes": ["The moments are spins alone, and a site's is that within a sphere whose radius is about 0.4 of its atom's shortest bond.", "A label such as Hf2 counts that element's sites, in the structure's order.", "The values with spin–orbit coupling rest on a further run, with no atom moved and the spins started along c. All the others leave it out.", "The polarisation is averaged over about 0.1 eV.", "Moments that are too large can reverse the polarisation's sign, as they do in iron.", "In our tests r²SCAN made most magnetic metals' net moments too large, a few by over half. A weak moment can be several times too large, and even a large one may not be real."], "caution": "Some of these results are doubtful; see the notes after them.", "values": {"magnetic_order": "ferromagnetic", "kind_of_order_is_decided_in_this_method": false, "net_moment_μB_per_formula_unit": 0.25, "magnetisation_T": 0.038, "site_moments_μB": {"Hf2": 0.04, "Ni": 0.13}, "spin_polarisation_at_fermi_level_percent": 17, "with_spin_orbit": {"net_spin_moment_μB_per_formula_unit": 0.25}, "without_it_on_the_same_k_points": {"net_spin_moment_μB_per_formula_unit": 0.26}, "list_of_orders": [{"order": "parallel spins", "energy_meV_per_magnetic_atom": 0}, {"order": "no moments", "energy_meV_per_magnetic_atom": 2.0}]}, "structure": {"cell": {"a": 5.558, "b": 3.767, "c": 7.728, "beta": 108.13}, "sites": [["Hf", "2e", 0.1767, 0.25, 0.4084], ["Hf", "2e", 0.7555, 0.25, 0.9433], ["Ni", "2e", 0.1231, 0.25, 0.7955], ["Sb", "2e", 0.6184, 0.25, 0.2893]], "relaxed_in": "r²SCAN", "starting_structure": "a calculated one from the Alexandria database"}, "ground_state": {"method": "r²SCAN", "program": "dft", "energy_above_hull_meV_per_atom": 32}, "notes_on_the_results": {"notes": ["By their coarse meshes of k-points, the list's energies can be several meV off.", "The magnetic order is undecided, since the lowest states are too close to rank with confidence. The values are for one of them. DFT often gives a metal weak moments that the real one lacks, so this one's may not be real.", "No state is clearly lower than this one, of those found from 11 collinear starts. The list's distances and energies, per Ni, are from rougher runs with fewer k-points, on the structure relaxed from parallel spins. With the two compared states relaxed and with the full k-points, the best other state lies 1.5 meV per Ni higher. One rougher run, whose opposed spins are slight within the atomic spheres, ended 0.4 meV per Ni below parallel spins, and isn't counted among the other states."]}}